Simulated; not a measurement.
{"conductor": "Cu2Al3 (D513)", "space_group": "P-3m1 (164)", "shape": "a free-standing wire along [0001]", "atoms_in_the_bare_cut's_repeat": "Al24Cu16", "nominal_diameter_nm_at_r²SCAN's_lattice": 1.22, "series": ["The wires of Cu2Al3 (D513) along [0001]", "Conductors' bare wires of about 1.25 nm in diameter"], "about": "The ballistic conductance counts the channels that are open along the current, with the atoms at rest. It's the most that this perfect periodic structure could pass, with ideal contacts, and isn't a resistivity: a real line conducts far less once it's longer than a mean free path, and roughness can scatter its surface's states most.", "method": "Plane-wave PAW DFT in VASP, in r²SCAN, PBEsol and RPBE, at 450 eV, with the datasets Al and Cu, about 11 Å of vacuum and no dipole correction. The structure is r²SCAN's, and in PBEsol and RPBE it's scaled evenly to that method's own bulk volume, without being relaxed again. The self-consistent run, which gives the work function, has a Gaussian smearing of 0.06 eV, and k-points that span 60 Å or more. In its fixed potential we took the bands and their slopes at 39 k-points in r²SCAN, on a mesh that is 3 times as fine near the Fermi level. Our own script then continued each level linearly across its cell of that mesh, found the chemical potential at 300 K, and averaged the number of open channels over the electrons' energies. The bulk's values are calculated likewise, along the same direction. The nominal diameter and cross-section are those of a cylinder that holds the conductor's atoms at the bulk's mean volume for an atom. The excess energy is at 0 K, over as much of the bulk crystal as its atoms make. 1 fΩ m² is 10⁻¹⁵ Ω m², and one quantum is 77.5 µS.", "structure_found_by": "Of the round cuts of about this diameter through the crystal, we took the one that breaks the fewest bonds for its girth and keeps near the formula, by a count of bonds and not by DFT. It keeps r²SCAN's bulk lattice along its axis, in the shortest repeat. PBEsol relaxed all its atoms, both as cut and from a shaken start with no symmetry. The shaken one ended no lower, to within 11 meV, so r²SCAN then relaxed the other. Longer repeats and other packings weren't searched, so it needn't be the lowest form, and a real wire might reconstruct or break up. r²SCAN's relaxation has 0.1 eV of smearing, and k-points that span 80 Å or more. With those it also tried a start with parallel moments and one with mixed signs. No moment of 0.1 μB stayed that lowers the cell by 3 meV, so the final runs start with no spin.", "tests": "Our sums gave free electrons' exact conductance within 1% in one, two and three dimensions, but they can miscount at a node or a small gap, usually upwards, unless the mesh there is very fine. Several metals' bulk conductances are within about 1% of those that a second code, our DFT code, gave by another method, and CoSi's and CuAl2's within 3%. A finer mesh moved most tested bulks' by at most about 1%. In six wires, of Cu, Ru, Mo, NiAl, CoSi and NbAs, a cutoff of 600 eV, 5 Å more vacuum or denser k-points in the self-consistent run moved r²SCAN's conductance by at most 1.3%, its excess energy by 0.2% and its work function by 0.09 eV (2%). Two other settings matter more. ", "lab_check": "The conductance hasn't been checked against measurements. The work functions missed our check, on 24 clean faces of ten elements, in films of 1.5 nm or more, against Derry, Kern and Worth's recommended values (as arXiv:1902.07811 quotes them). On average r²SCAN's were 0.28 eV (5.9%) off, PBEsol's 0.20 eV (4.2%) and RPBE's 0.41 eV (8.7%), mostly too low, where our mark was 5%. Their changes between faces were 38 to 43% off, against a mark of 35%, though about 89% had the right sign.", "results": {"r²SCAN": {"ballistic_conductance_along": {"[0001]": {"in_quanta_of_2e2_over_h": 6.69, "per_area_of_the_cross_section_per_fOhm_m2": 0.446, "the_bulk's_per_fOhm_m2": 0.532, "over_the_bulk's": 0.839, "quanta_with_the_chemical_potential_shifted_by_eV": {"-0.2": 6.78, "-0.1": 6.42, "+0.1": 3.89, "+0.2": 6.3}, "conductivity_over_the_bulk's_if_all_states_had_one_lifetime": 0.335}}, "density_of_states_at_the_chemical_potential_per_eV_and_atom_of_the_conductor": 0.487, "the_bulk's_density_of_states": 0.19, "work_function_eV": 4.5, "excess_energy_eV_per_atom": 0.392, "excess_energy_per_nominal_surface_J_m2": 1.32}, "PBEsol": {"lengths_scaled_by": 1.0001, "ballistic_conductance_along": {"[0001]": {"in_quanta_of_2e2_over_h": 6.95, "per_area_of_the_cross_section_per_fOhm_m2": 0.463, "the_bulk's_per_fOhm_m2": 0.572, "over_the_bulk's": 0.809, "quanta_with_the_chemical_potential_shifted_by_eV": {"-0.2": 6.86, "-0.1": 6.94, "+0.1": 5.26, "+0.2": 7.26}, "conductivity_over_the_bulk's_if_all_states_had_one_lifetime": 0.37}}, "density_of_states_at_the_chemical_potential_per_eV_and_atom_of_the_conductor": 0.455, "the_bulk's_density_of_states": 0.234, "work_function_eV": 4.46, "excess_energy_eV_per_atom": 0.398, "excess_energy_per_nominal_surface_J_m2": 1.34}, "RPBE": {"lengths_scaled_by": 1.0197, "ballistic_conductance_along": {"[0001]": {"in_quanta_of_2e2_over_h": 7.1, "per_area_of_the_cross_section_per_fOhm_m2": 0.455, "the_bulk's_per_fOhm_m2": 0.614, "over_the_bulk's": 0.741, "quanta_with_the_chemical_potential_shifted_by_eV": {"-0.2": 6.26, "-0.1": 7.02, "+0.1": 5.66, "+0.2": 6.23}, "conductivity_over_the_bulk's_if_all_states_had_one_lifetime": 0.351}}, "density_of_states_at_the_chemical_potential_per_eV_and_atom_of_the_conductor": 0.465, "the_bulk's_density_of_states": 0.274, "work_function_eV": 4.31, "excess_energy_eV_per_atom": 0.311, "excess_energy_per_nominal_surface_J_m2": 1.01}}, "agreement_on_the_conductance_per_area": {"[0001]": {"range_across_methods_as_percent_of_their_mean": 4, "it_is": "below the bulk's in every method"}}, "inside_the_wire": {"about": "In r²SCAN. The shares of the conductance along [0001] weigh each state by its projections on the atoms' spheres, which favour d orbitals.", "a_bond_joins_atoms_of_the_ideal_cut_within_A": 3.0, "percent_of_the_bulk's_bonds_lost": 20, "mean_change_in_a_bond's_length_percent": -0.7, "widest_distance_across_between_nuclei_A": 11.4, "percent_of_atoms_that_lost_a_bond": 60, "percent_of_the_conductance_on_those": 63}, "structure_in_r²SCAN": {"repeat_A": [[4.9895, 0.0, 0.0]], "currents'_directions": {"[0001]": [1.0, 0.0, 0.0]}, "atoms_A": [["Al", 3.181, 6.721, 10.459], ["Cu", 0.732, 6.683, 10.436], ["Al", 1.809, 4.679, 9.286], ["Cu", 4.257, 4.717, 9.31], ["Al", 0.001, 6.735, 8.066], ["Al", -0.001, 4.665, 11.679], ["Al", 1.747, 8.796, 9.223], ["Cu", 4.198, 8.673, 9.283], ["Al", 1.745, 6.693, 12.875], ["Cu", 4.196, 6.693, 12.737], ["Al", 3.242, 2.604, 10.522], ["Al", 3.245, 4.707, 6.87], ["Cu", 0.791, 2.728, 10.462], ["Cu", 0.794, 4.707, 7.009], ["Al", -0.054, 8.704, 11.597], ["Al", 0.054, 2.697, 8.148], ["Al", 3.238, 4.659, 14.042], ["Al", 3.235, 8.782, 6.877], ["Cu", 0.735, 4.642, 14.01], ["Cu", 0.732, 8.742, 6.879], ["Al", 1.754, 2.619, 12.868], ["Al", 1.752, 6.741, 5.704], ["Cu", 4.257, 2.658, 12.867], ["Cu", 4.254, 6.758, 5.735], ["Al", 3.231, 10.831, 10.392], ["Cu", 0.708, 10.751, 10.421], ["Al", 3.229, 8.727, 14.049], ["Cu", 0.706, 8.711, 13.962], ["Al", 1.758, 0.569, 9.353], ["Cu", 4.281, 0.649, 9.324], ["Al", 1.76, 2.673, 5.696], ["Cu", 4.283, 2.688, 5.784], ["Al", 0.018, 6.69, 15.172], ["Al", 0.02, 10.781, 8.066], ["Al", -0.019, 0.62, 11.679], ["Al", -0.017, 4.71, 4.574], ["Al", 1.768, 10.553, 12.666], ["Cu", 4.239, 10.634, 12.711], ["Al", 3.221, 0.847, 7.079], ["Cu", 0.75, 0.765, 7.034]]}, "run_times": ["r²SCAN relaxation of a bulk crystal, in VASP, 2 runs (5 atoms): 97 to 263 s each on 16 vCPUs (AMD EPYC).", "r²SCAN bands of a bulk crystal, in VASP (5 atoms): 396 s on 32 vCPUs (AMD EPYC).", "PBEsol relaxation of a bulk crystal, in VASP, 2 runs (5 atoms): 46 to 96 s each on 16 vCPUs (AMD EPYC).", "PBEsol bands of a bulk crystal, in VASP (5 atoms): 164 s on 32 vCPUs (AMD EPYC).", "RPBE relaxation of a bulk crystal, in VASP, 2 runs (5 atoms): 24 to 106 s each on 16 vCPUs (Intel Xeon).", "RPBE bands of a bulk crystal, in VASP (5 atoms): 156 s on 32 vCPUs (AMD EPYC).", "PBEsol relaxation of a wire, in VASP, 2 runs (40 atoms): 1,042 to 1,377 s each on 32 vCPUs (Intel Xeon).", "r²SCAN relaxation of a wire, in VASP (40 atoms): 4,339 s on 32 vCPUs (Intel Xeon).", "r²SCAN single point of a wire, in VASP, 2 runs (40 atoms): 2,566 to 2,947 s each on 32 vCPUs (AMD EPYC).", "r²SCAN bands of a wire, in VASP (40 atoms): 2,570 s on 32 vCPUs (AMD EPYC).", "r²SCAN single point of a bulk crystal, in VASP (5 atoms): 93 s on 16 vCPUs (AMD EPYC).", "PBEsol bands of a wire, in VASP (40 atoms): 1,792 s on 32 vCPUs (AMD EPYC).", "PBEsol single point of a bulk crystal, in VASP (5 atoms): 25 s on 16 vCPUs (AMD EPYC).", "RPBE bands of a wire, in VASP (40 atoms): 1,896 s on 32 vCPUs (AMD EPYC).", "RPBE single point of a bulk crystal, in VASP (5 atoms): 41 s on 16 vCPUs (Intel Xeon)."]}